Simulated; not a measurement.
{"property": "XPS core-level shifts at a defect", "host": "orthorhombic Si₂N₂O", "formula": "Si2N2O", "space_group": "Cmc2_1", "defect": "O on a site of N next to a vacancy of Si", "symbol": "O_N–v_Si(+1)", "charge": 1, "series": ["Core-level shifts of the host's atoms around native defects in orthorhombic Si₂N₂O"], "method": "Every value is calculated by DFT, and not measured, in the plane-wave PAW program VASP 6.6.1. The cell has 160 sites, on a lattice from r²SCAN in our DFT code, with one mean-value k-point, a cutoff of 410 eV and the PAW files N, O and Si_GW. The start is the lowest state of this charge in an earlier search of many sites, shapes and spins, in r²SCAN and HSE06. Its relaxation is in the meta-GGA r²SCAN, as a closed shell. That state's bonds, charges and core levels are used to choose at most three atoms, within 5.5 Å of the defect. On that structure, r²SCAN, the screened hybrid HSE06 and the GGA PBEsol give each one's binding energy as the difference of two total energies (ΔSCF), without and with a whole core hole. Its electron leaves the cell, the valence electrons relax, and the atoms and the other core electrons are held. The hole has no spin, and there is no spin–orbit coupling. Such an energy holds a constant of the PAW file, so only its shift is given, from a reference in the same supercell. Our own code aligns each cell with the perfect one by its far atoms' core levels, and takes out the potential of a charged defect's images, as Kumagai and Oba's point charges (Phys. Rev. B 89, 195205) in the crystal's calculated static permittivity. Bader charges are from critic2, with the smooth valence density summed in the whole density's basins, so they can differ from all-electron ones. The warm-ups start from neutral atoms' density, which in a charged cell draws a harmless warning from VASP's mixer (BRMIX).", "definitions": "A positive shift is to a higher binding energy. It's that between two peaks of one sample, with one Fermi level, in the limit of few defects. A defect that moves the Fermi level also moves all the peaks together, which isn't counted. A charged defect's own potential is counted, with no screening by free carriers or by a nearby defect of the other sign. The initial-state part is from the Kohn–Sham core level in the ground state, and the screening part is the rest, which is negative where the electrons screen the hole better than at the reference. The final state is the one that an SCF with a closed shell reached, and there are no satellites, widths or intensities. Few atoms lie beside a dilute defect, so a shift doesn't show that its peak could be seen. A small v is a vacancy.", "lab_check": "This method missed its lab check, whose mark was a mean miss of 25%. On 36 shifts of a host's atom with one or two known bonds changed, r²SCAN's mean miss was 0.63 eV, or 56% of the measured shifts' mean size (59% in HSE06 and 52% in PBEsol). Of the 34 that were measured at 0.3 eV or more, it gave 33 the right sign and 1 almost no shift, but it gave the smaller shift of Si–H in silicon the wrong sign. All are lines of O, C, Si, Ge or As, so no metal's line was checked, and none was measured at a lone defect in a bulk crystal. They are of the same bond at a surface, at an interface or in a film, where its strain, screening and charge differ. Our shift was too large in 13 of the 14 where our defect was charged (mostly O–H), and too small in 15 of the 22 where it was neutral. On 6 shifts between two forms of a guest, mostly in heavily doped or implanted samples, r²SCAN's mean miss was 2.55 eV (89%), with every sign right. Most of that miss is from two shifts in SiO₂ between forms of opposite charge, which it made about 2.5 times too large.", "known_error": "In our tests in r²SCAN, a cell about twice as large moved 35 shifts at 16 charged defects by a mean 0.02 eV (1.5% of their mean size) and at most 0.08, and 12 shifts at 6 neutral ones by a mean 0.04 eV (6%) and at most 0.15, at a deep defect in silicon. A cutoff of 600 eV with harder PAW files for the light elements moved 20 shifts by a mean 0.01 eV (0.7%). Like atoms' core levels in the perfect cells differ by up to 0.04 eV, and mostly by under 0.01, so a shift of under 0.1 eV means little. Searching 61 defects again, with three times the random moves, found a lower state at 7 of their 183 stable charges (4%).", "notes": ["In our tests on a few gas molecules, the frozen core of this PAW file for Si made Si 2p shifts about 10% larger than all-electron ΔSCF's in PySCF with bonds to F or Cl, and about 20% with bonds to O."], "lines": [{"line": "N 1s", "atom": "N1", "which": "part of the defect itself, on no site of N's own or sharing one", "neighbours_in_r²SCAN": "1 N at 1.27 Å and 1 O at 1.33 Å", "Bader_charge_in_r²SCAN_e": 0.23, "against": "the line of N in the perfect crystal", "no_value": {"r²SCAN": "With the core hole, the far atoms feel about half of the usual charge or less, by a rough test of ours. So unless a filled defect level is only polarised, the valence band may have given the defect much of an electron, leaving a hole spread over the cell, whose energy this cell can't give."}}, {"line": "O 1s", "atom": "O2", "which": "part of the defect itself, on no site of O's own or sharing one", "neighbours_in_r²SCAN": "2 Si at 1.63 to 1.65 Å", "Bader_charge_in_r²SCAN_e": -1.62, "against": "the line of O in the perfect crystal", "shift_eV": {"r²SCAN": 0.82, "HSE06": 0.86, "PBEsol": 0.82}, "agreement_between_methods": "The three methods agree on the sign. They span 0.04 eV, or 5% of their mean size.", "parts_in_r²SCAN_eV": {"initial_state": 0.74, "screening": 0.08}, "alignment_and_images_included_in_r²SCAN_eV": 0.43, "reference_sites_in_r²SCAN": [{"neighbours": "2 Si at 1.63 Å", "Bader_charge_e": -1.64}]}, {"line": "Si 2p", "atom": "Si7", "which": "the Si whose bonds the defect changes most, or one of several such, which is on or near a site of its own, 1.6 Å from the nearest part of the defect", "neighbours_in_r²SCAN": "2 O at 1.62 to 1.63 Å and 2 N at 1.71 to 1.73 Å", "Bader_charge_in_r²SCAN_e": 3.16, "against": "the line of Si in the perfect crystal", "shift_eV": {"r²SCAN": 0.87, "HSE06": 0.88, "PBEsol": 0.83}, "agreement_between_methods": "The three methods agree on the sign. They span 0.05 eV, or 6% of their mean size.", "parts_in_r²SCAN_eV": {"initial_state": 0.73, "screening": 0.14}, "alignment_and_images_included_in_r²SCAN_eV": 0.42, "reference_sites_in_r²SCAN": [{"neighbours": "1 O at 1.63 Å and 3 N at 1.72 to 1.73 Å", "Bader_charge_e": 3.13}]}], "structure_in_r²SCAN": {"shape": "One N lies between the sites, with 1 N at 1.27 Å and 1 O at 1.33 Å. One O lies on a 3-fold site of N, with 2 Si at 1.63 to 1.65 Å. A 4-fold site of Si is empty, 1.03 Å from the N and 1.87 Å from the O. A 3-fold site of N is empty, 1.98 Å from the N and 3.00 Å from the O. The two empty sites are 1.72 Å apart. Those two atoms are 2.84 Å apart.", "largest_force_eV_per_Å": 0.02, "triplet_above_the_closed_shell_at_this_structure_and_k_point_eV": 1.89, "nearest_and_most_shifted_atoms": {"columns": "atom, x, y and z (Å from the defect's middle), Bader charge (e), and initial-state shift (eV; N 1s, O 1s and Si 2p) from its own site in the perfect crystal, or for one of the defect's own atoms from its reference", "rows": ["N1 0.728 -0.962 0.153 +0.23 +6.48", "O2 -0.803 1.235 1.087 -1.62 +0.74", "N3 -0.006 -1.605 0.965 -1.06 +4.19", "O4 1.639 -0.162 0.699 -0.86 +3.30", "Si5 0.110 -1.478 -2.233 +2.38 +0.73", "Si6 -1.006 0.827 -2.236 +2.35 +0.53", "Si7 -1.113 1.059 2.678 +3.16 +0.73", "Si8 -1.059 2.614 0.220 +3.15 +0.66", "O9 1.703 -1.853 -2.042 -1.62 +0.45", "N10 -0.596 2.344 -1.422 -2.28 +0.70", "O11 -2.631 2.969 0.403 -1.64 +0.40", "O12 -2.611 0.609 -1.928 -1.64 +0.55", "Si13 -1.126 -2.847 0.163 +3.11 +1.21", "O14 -2.670 0.673 2.896 -1.64 +0.56", "N15 -0.727 2.549 3.431 -2.31 +0.43", "N16 -0.725 -2.838 -1.479 -2.28 +0.97", "Si17 0.277 -1.689 2.771 +3.12 +1.23", "Si18 3.377 -0.140 0.225 +3.09 +1.25", "O19 -2.631 -2.425 0.530 -1.63 +1.04", "N20 -0.675 -4.286 0.960 -2.28 +0.97"]}, "primitive_cell_Å": ["0.0000 0.0000 4.8559", "4.4423 2.7505 0.0000", "-4.4423 2.7505 0.0000"], "supercell_matrix": [[-2, 2, 1], [-2, -2, -1], [0, -2, 1]], "nearest_image_Å": 13.5}, "run_times": ["r²SCAN relaxation in VASP, with core levels and a triplet's single point (159 atoms): 1,363 s on 16 vCPUs (AMD EPYC).", "r²SCAN relaxation of the perfect cell in VASP, with core levels (160 atoms): 292 s on 16 vCPUs (AMD EPYC).", "r²SCAN single point in VASP, and its Bader charges in critic2, 2 runs (159 to 160 atoms): 289 to 393 s each on 16 vCPUs (AMD EPYC).", "r²SCAN single points without a core hole and with each, in VASP, from a semilocal warm-up, 4 runs (159 to 160 atoms): 330 to 745 s each on 16 vCPUs (AMD EPYC).", "HSE06 single point without a core hole, in VASP, from a semilocal warm-up, 2 runs (159 to 160 atoms): 838 to 919 s each on 16 vCPUs (AMD EPYC).", "HSE06 single point with a core hole, in VASP, from a semilocal warm-up, 4 runs (159 to 160 atoms): 546 to 945 s each on 16 vCPUs (AMD EPYC, Intel Xeon).", "PBEsol single points without a core hole and with each, in VASP, from a semilocal warm-up, 3 runs (159 to 160 atoms): 157 to 369 s each on 16 vCPUs (AMD EPYC).", "PBEsol single point without a core hole, in VASP, from a semilocal warm-up (160 atoms): 70 s on 16 vCPUs (AMD EPYC)."]}